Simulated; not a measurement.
{"formula": "CaGe2O5", "space_group": "C2/c", "property": "point defect", "of": {"defect": "Sb on Ge's site", "site": ["Ge", "4a", 0, 0, 0]}, "method": {"name": "HSE06 supercell at one k-point, with the atoms held where r²SCAN left them after a search in PBEsol, and corrected for its size", "program": "VASP 6.6.1, with our DFT code for the band gap and the permittivities, and pydefect 0.10.1 for the correction"}, "notes": ["Only the nearest neighbours are listed, so longer bonds may be left out.", "The remaining notes are on the crystal's structure and ground state.", "A measured crystal that otherwise matches it is reported with a distortion to a lower symmetry, which the calculated one lacks.", "The gap in r²SCAN is typically 20 to 30% too narrow, by our tests."], "caution": "Some of these results are doubtful; see the notes after them.", "values": {"host_band_gap_eV": 4.63, "stable_charges": null, "transition_levels": [{"charges": "+1/-1", "above_valence_band_eV": null, "below_conduction_band_eV": null}]}, "structure": {"cell": {"a": 6.558, "b": 8.786, "c": 6.887, "beta": 113.21}, "sites": [["Ca", "4e", 0, 0.3291, 0.25], ["Ge", "4a", 0, 0, 0], ["Ge", "4e", 0, 0.685, 0.25], ["O", "4e", 0, 0.0689, 0.25], ["O", "8f", 0.1055, 0.202, 0.6017], ["O", "8f", 0.1934, 0.44, 0.9267]], "relaxed_in": "r²SCAN", "starting_structure": "a calculated one from the Materials Project"}, "ground_state": {"method": "r²SCAN", "program": "our DFT code", "energy_above_hull_meV_per_atom": 0, "magnetic_order": "none"}, "notes_on_the_results": {"notes": ["Charges from +1 to −1 were calculated, in a supercell of 80 atoms whose images lie 9.8 Å apart. There, at one mean-value k-point, away from Γ, VASP relaxed 13 defect structures with PBEsol, and then, with r²SCAN, the best at each charge that the defect held. A relaxation stops, often at its first step in the second functional, once it is predicted to gain under 4 meV more in the first or 8 meV in the second, and that gain is counted. One that runs out of steps may have up to 50 meV left. The size correction (after Kumagai and Oba) uses a static permittivity of 10.7 to 12.2 by axis. Of two sites it is on the one that is lowest at a charge of +1, by 1.44 eV in PBEsol. Its other charges were started only there, and on another site its levels may differ.", "VASP then ran HSE06 on three of the defect's structures and on the perfect cell, with the atoms held. Those are the states that were stable in r²SCAN or might become so, and the hybrid hasn't tested any other charge. The valence-band top is the perfect cell's highest level, moved by r²SCAN's step from its k-point to the true top, and the gap of 4.6 eV is HSE06's by our DFT code.", "As the Fermi level rises through the gap, the defect's charge seems to go from +1 to −1. (+1/−1) isn't settled: at a charge of 0, the study in r²SCAN, with self-interaction taken out, traps its electron, and the hybrid binds it less than that study does, and by under 0.6 eV if at all, on a structure from that study. Whatever that state's energy, the charges +1 and −1 cross 4.21 eV above the valence-band top and 0.42 eV below the conduction-band bottom, so the donor level is at least that deep. The charge of −1 may not be stable at all, since the state at a charge of 0 may lie lower.", "Counting from the valence-band top, the study from r²SCAN's energies, in the same gap, has (+1/0) at 4.04 eV; (0/−1) at 4.21 eV. That study's energy at a charge of 0 isn't plain r²SCAN's, whose self-interaction tends to spread a carrier. The trapped electron's energy is taken from its orbital, as calculated in the same structure without that carrier. Not all of that study's levels are settled.", "At a charge of +1, it has 6 O at 1.91 to 2.00 Å, where Ge had 6 O at 1.82 to 1.94 Å. At a charge of −1, it has 5 O at 1.99 to 2.27 Å, where Ge had 6 O at 1.82 to 1.94 Å (of which 1 O is now 2.53 Å away), and one O atom has moved 1.2 Å away from the defect's site.", "With self-interaction taken out, the study in r²SCAN traps an electron 0.59 eV from the conduction-band bottom, at a charge of 0. Methods can differ by half an eV or more on such a carrier, even on one structure.", "These further numbers aren't settled. A state at a charge of 0 isn't counted, since a carrier is bound less than in r²SCAN with its self-interaction taken out. If it is counted, then by HSE06's own states, at +1, 0 and −1, the metastable (+1/0) lies 0.04 eV below the conduction-band bottom.", "HSE06 often makes so wide a gap too narrow, by a few tenths of an eV or, in the widest, by over 2 eV, so levels may lie further from one edge or both than is given, and one just inside the true gap may be missed.", "Another form of this crystal is 2 meV per atom lower, so this one may be unstable to a distortion that this supercell can't hold."], "on_the_method": {"known_error": "Twenty donors' levels were 0.13 eV from measured ones on average, but the eight deeper than 0.1 eV were 0.3 off and the worst 1.2."}}, "run_times": {"this_property": ["Our DFT code, r²SCAN single point (16 atoms, 48 k-points): 11 s on 4 vCPUs (Intel Xeon).", "Our DFT code, HSE06 single point with band energies (16 atoms, 30 k-points, bands at 1 k-point): 35 s on 16 vCPUs (Intel Xeon).", "Our DFT code, r²SCAN single point with band energies (16 atoms, 135 k-points, bands at 4 k-points): 22 s on 4 vCPUs (Intel Xeon).", "Our DFT code, r²SCAN DFPT Γ-point phonons, permittivity and Born charges with their ground state (16 atoms, 48 k-points, further k-points of its own for the field's response): 35 s on 16 vCPUs (AMD EPYC).", "pydefect, finite-size charge corrections, 19 runs: 2 to 3 s each on 4 vCPUs (AMD EPYC), summing to 41 s.", "Its runs, timed or not, include those on the perfect crystal, and the semilocal search for the defect's structures."]}}